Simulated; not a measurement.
{"formula": "Mn2Te2Se", "space_group": "R-3m", "property": "electric field gradients and quadrupole couplings", "method": {"name": "r²SCAN+rVV10", "program": "dft", "known_error": "In our tests on 74 crystals, none a known magnet or with a U, 83 quadrupole couplings lay typically 10% from the measured ones, but small ones can be far off, and in four salts with nearly degenerate d orbitals Fe's Mössbauer splittings were mostly 1.6 to 3 times too large."}, "notes": ["The gradients are for atoms at rest. Vzz is the tensor's principal value of largest size. A coupling is the size of eQVzz/h, for the isotope's tabulated quadrupole moment Q (Stone, IAEA, INDC(NDS)-0833, 2021).", "Spin–orbit coupling is left out, which can move the gradients at and beside Te. In our tests it moved some heavy elements' by next to nothing, and Bi's in Bi₂Se₃ by over half.", "The gradients are those of the magnetic state, whose order, uneven filling of the orbitals or slight distortion can give a site a gradient or an asymmetry that the structure's symmetry forbids. Where it makes a site's atoms differ, the largest is given. An NQR line leaves out the hyperfine field of that order, which would split it.", "The remaining notes are on the crystal's structure and ground state.", "Without a U, r²SCAN+rVV10 can turn an insulating sulfide or selenide with moments into a metal, as r²SCAN did GaV₄S₈ in our tests, though most such metals had no gap in HSE06 either.", "r²SCAN+rVV10 can give a metal moments that are too large, or that the real one lacks, and can choose the wrong order.", "r²SCAN's large moments on Mn made several metals' volumes over 5% too large in our tests."], "caution": "Some of these results are doubtful; see the notes after them.", "structure": {"cell": {"a": 3.803, "c": 29.04}, "sites": [["Mn", "6c", 0, 0, 0.3881], ["Te", "6c", 0, 0, 0.2237], ["Se", "3a", 0, 0, 0]], "relaxed_in": "r²SCAN+rVV10", "starting_structure": "a calculated one from the Alexandria database"}, "values": {"sites": {"Mn": {"Vzz_1e21_V_per_m2": 0.03}, "Te": {"Vzz_1e21_V_per_m2": -13.3, "asymmetry": 0.0}, "Se": {"Vzz_1e21_V_per_m2": 4.82, "asymmetry": 0.0}}}, "ground_state": {"method": "r²SCAN+rVV10", "program": "dft", "energy_above_hull_meV_per_atom": 63, "magnetic_order": "ferromagnetic"}, "notes_on_the_results": {"notes": ["At Mn, a coarser mesh of k-points changes the gradient by 80%.", "By Löwdin's projections, Mn's d orbitals hold 5.42 electrons, and dxy + dx²−y² − (dxz + dyz)/2 − dz² is 0.00, with z along the axis of Vzz. These counts move charge from anions to cations, so they compare only between sites with like neighbours, and to about 0.03 electron. A positive imbalance makes Vzz more positive, but uneven p orbitals, which aren't counted, often outweigh it.", "At Te and Se, a coarser mesh of k-points may change the gradient by up to a quarter, or by 0.04 × 10²¹ V/m² where it is small.", "At Mn the asymmetry comes out as 0.00, with Vzz along c, and 55Mn's coupling and highest NQR line as 0.235 and 0.071 MHz. Only Vzz is given as a value, and it shows only that the gradient is near zero, since in a metal so small a one may be mostly the k-mesh's noise.", "The remaining notes are on the crystal's structure and ground state.", "The Mn ions lie on a symmetry axis and, by a rough count from the net moment, may have their d level partly filled, and no run started from a Jahn–Teller distortion that alternates from ion to ion. So r²SCAN+rVV10 could have missed a gap that needs such a distortion, or an order of the orbitals or charges."]}, "run_times": {"this_property": ["r²SCAN+rVV10 single point with electric field gradients, 2 runs (5 atoms, spin-polarised): 30 s (2,000 k-points) and 47 s (4,096 k-points) on 16 vCPUs (AMD EPYC).", "r²SCAN+rVV10 single point (5 atoms, 784 k-points, spin-polarised): 52 s on 4 vCPUs (AMD EPYC).", "Together these used 24 vCPU-minutes."]}}